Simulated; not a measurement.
{"formula": "SnTaNbO6", "space_group": "Cm", "property": "refractive index and optical absorption", "method": {"name": "r²SCAN by independent particles, moved to HSE06's gap, without excitons, local fields, phonons or spin–orbit coupling", "program": "dft", "known_error": "In our tests on 54 crystals with direct gaps over 1.2 eV, it missed the refractive index measured below the gap by 3% on average, while Abbe numbers were about a quarter too high, and absorption near the edge was often only half the measured."}, "notes": ["Local fields would lower the index and the absorption most for light polarised perpendicular to its layers. In our tests on four layered semiconductors, that index less the one within the layers was 0.2 to 0.6 too high, so a large birefringence may be half the real one, and a small one many times too small or of the wrong sign.", "The onsets share the error of HSE06's gap. In our tests on 25 oxides of early transition metals to which it gave 2 to 4 eV, HSE06 missed the measured gap, mostly an edge of absorption, by 0.4 eV on average, and was usually too wide.", "Coordinates of k are in the reciprocal axes of the conventional cell.", "The remaining notes are on the crystal's structure and ground state.", "The gap in r²SCAN is typically 20 to 30% too narrow, by our tests."], "values": {"refractive_index_at_long_wavelengths": 2.17, "electronic_permittivity": 4.7, "refractive_index_at_589_nm": 2.25, "refractive_index_at_589_nm_by_polarisation": {"along b": 2.18, "at 19° from c": 2.18, "at 42° from a": 2.4}, "birefringence_at_long_wavelengths": 0.187, "birefringence_at_589_nm": 0.221, "abbe_number": 18, "onset_of_direct_absorption_at_1_per_μm_eV": 3.61, "onset_above_band_gap_eV": 0.5, "onset_of_direct_absorption_at_10_per_μm_eV": 3.68, "direct_absorption_at_589_nm_per_μm": 0, "efficiency_of_an_ideal_solar_cell_0.5_μm_thick_by_direct_absorption_percent": 0.7}, "structure": {"cell": {"a": 9.937, "b": 3.839, "c": 7.643, "beta": 113.42}, "sites": [["Sn", "2a", 0, 0, 0], ["Ta", "2a", 0.1856, 0, 0.6486], ["Nb", "2a", 0.8271, 0, 0.4028], ["O", "2a", 0.0358, 0, 0.7371], ["O", "2a", 0.3076, 0, 0.4664], ["O", "2a", 0.3534, 0, 0.8748], ["O", "2a", 0.7009, 0, 0.1607], ["O", "2a", 0.7088, 0, 0.5972], ["O", "2a", 1.0049, 0, 0.3827]], "relaxed_in": "r²SCAN", "starting_structure": "a calculated one, made by putting other elements into a structure from the Materials Project or the Crystallography Open Database and relaxing it with the learned potential PET-OMat"}, "ground_state": {"method": "r²SCAN", "program": "dft", "energy_above_hull_meV_per_atom": 86, "magnetic_order": "none"}, "notes_on_the_results": {"notes": ["Every transition is moved up by 0.77 eV, which makes the least direct gap 3.61 eV, as in HSE06. The band gap in HSE06 is 3.11 eV, and without phonons nothing is absorbed between the two.", "The transition across r²SCAN's least direct gap, at a point near k = (0.04, 0.37, 0.48), is weak: its Kane energy 2|p|²/m is 0.50 eV, as a mean over polarisations. The first transition at that point whose mean Kane energy is 1 eV or more lies 2.42 eV higher. But absorption is strong just above that gap, so the transition across the least direct gap doesn't describe the edge.", "The polarisations' onsets lie close together: their spread, from where one reaches 1 per μm to where all do, is 0.07 eV.", "Up to 11 eV, the mean ε₂, smoothed by 0.1 eV, has peaks of 2.0 at 3.8 eV, 3.3 at 5.1 eV, 6.9 at 7.4 eV and 4.6 at 9.0 eV.", "Sunlight (AM1.5G) offers 1.3 mA/cm² above the band gap of 3.11 eV, of which a film 500 nm thick on a mirror, with no reflection at its front, absorbs 0.3 by direct transitions. With only the radiative loss of a perfect absorber with that gap, a film's efficiency would be 0.7%. With so indirect a gap a real film also absorbs with a phonon's help, as silicon does, and could be far more efficient."]}, "run_times": {"this_property": ["HSE06 single point with band energies (9 atoms, 81 k-points, bands at 10 k-points): 17 s on 16 vCPUs (AMD EPYC).", "r²SCAN single point with independent-particle optics (9 atoms, 120 k-points, 60-point k-mesh for the optics, 77 bands, k·p interpolation between the k-points): 42 s on 4 vCPUs (AMD EPYC).", "r²SCAN single point with independent-particle optics (9 atoms, 120 k-points, 1 k-point for the optics, 26 empty bands): 22 s on 4 vCPUs (AMD EPYC).", "Together these used 8.8 vCPU-minutes."]}}